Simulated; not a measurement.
{"formula": "Co(NH3)2Cl2", "space_group": "C2/m", "property": "orbital make-up of the electronic states", "method": {"name": "r²SCAN+U+rVV10 (U = 2.3 eV on Co), with Löwdin's projections of the states", "program": "our DFT code", "known_error": "In our tests on eleven compounds of Cr to Ni, VASP's U, which acts on other orbitals than our DFT code's, gave the d states 1 to 9 points more of the valence edge, in one made the lowest empty state another band's, and moved the d states' centre up by up to 0.4 eV and the anion's p down by up to 0.6 in the five where those were compared, while another choice of orbitals often changes a share by 10 to 60% of itself."}, "notes": ["Our DFT code projects the states on free atoms' orbitals, made orthogonal by Löwdin's method, and our own script averages over energy, so counts and shares are approximate.", "A shell's centre is the mean energy of the middle 80% of its filled states, over all its element's atoms, and its marks are the means around their 10% and 90% points. Its count includes its share of the bonds, so a formally empty shell has one too.", "What a shell has below the lowest energy that is counted, as in the 2s bands of N, O and F, is left out, so its count can be short.", "Energies are from the valence-band top, and states are counted down to −12 eV. A shell may have gaps between its marks, so its centre is a mean and needn't be a level. Weight in a distant band can pull a mark far out, and the centre too.", "The U lowers the filled states of the shell that it acts on and raises the empty ones, so these figures depend on its size.", "The shares of the highest filled and the lowest empty state are means over any states that are degenerate with them. Those within 0.3 eV can differ, since a flatter band nearby can outweigh that state.", "The rest of the states lies in shells that aren't named, such as most elements' outer s, or in no orbital, as between the atoms. Most metals' empty p shells aren't projected on, so their neighbours' counts and shares take in part of that weight.", "The remaining notes are on the crystal's structure and ground state.", "In our tests on oxides, the gap in r²SCAN with a U missed measured ones by 0.5 eV on average, and was about as often too wide as too narrow.", "r²SCAN+U+rVV10 can choose the wrong magnetic order, or give one to a crystal that really has none.", "With a U, an order of the d orbitals can distort a crystal far more than it really does."], "caution": "The crystal's structure or ground state is in some doubt; see the notes after the results.", "structure": {"cell": {"a": 11.181, "b": 7.393, "c": 7.931, "beta": 134.55}, "sites": [["Co", "4i", 0.2461, 0, 0.495], ["N", "4i", 0.2326, 0, 0.22], ["N", "4i", 0.2352, 0, 0.747], ["H", "4i", 0.3471, 0, 0.276], ["H", "4i", 0.3502, 0, 0.9168], ["H", "8j", 0.1691, 0.1094, 0.1118], ["H", "8j", 0.1721, 0.1094, 0.7304], ["Cl", "8j", 0.0342, 0.259, 0.2827]], "relaxed_in": "r²SCAN+U+rVV10 (U = 2.3 eV on Co)", "starting_structure": "a measured one, of the deuterated compound, from the Crystallography Open Database"}, "values": {"filled_shells": {"Co 3d": {"electrons_per_atom": 7.2, "centre_eV": -2.69, "lower_mark_eV": -4.9, "upper_mark_eV": -0.5}, "N 2p": {"electrons_per_atom": 4.3, "centre_eV": -5.46, "lower_mark_eV": -7.0, "upper_mark_eV": -2.0}, "H 1s": {"electrons_per_atom": 0.5, "centre_eV": -6.69, "lower_mark_eV": -7.0, "upper_mark_eV": -5.1}, "Cl 3p": {"electrons_per_atom": 5.7, "centre_eV": -1.97, "lower_mark_eV": -3.8, "upper_mark_eV": -0.7}}, "shares_within_0.3_eV_of_the_valence_band_top_percent": {"Cl 3p": 34, "N 2p": 32, "Co 3d": 27, "H 1s": 1, "the rest": 6}, "shares_within_0.3_eV_of_the_conduction_band_bottom_percent": {"Co 3d": 95, "Cl 3p": 1, "H 1s": 1, "the rest": 2}, "shares_of_the_highest_filled_state_percent": {"Cl 3p": 34, "N 2p": 33, "Co 3d": 26, "H 1s": 1, "the rest": 6}, "shares_of_the_lowest_empty_state_percent": {"Co 3d": 94, "Cl 3p": 1, "H 1s": 1, "the rest": 3}}, "ground_state": {"method": "r²SCAN+U+rVV10", "program": "our DFT code", "energy_above_hull_meV_per_atom": 0, "magnetic_order": "antiferromagnetic"}, "notes_on_the_results": {"notes": ["The remaining notes are on the crystal's structure and ground state.", "The crystal's structure is within 0.1 Å of space group Imma.", "The crystal's relaxation began in space group Imma with 22 atoms in the primitive cell, and didn't keep that symmetry.", "The lowest calculated mixture of competing phases rests on the fitted energy of Co, with which that metal's compounds are usually off by 0.1 eV for each of its atoms, and seldom by over 0.3. Alloys and other metal-rich compounds of Co are left out in r²SCAN+U+rVV10, and one of them might lower the mixture.", "The electrons with a U may settle in several states, and this is the lowest that a search found in this cell."]}, "run_times": {"this_property": ["Our DFT code, r²SCAN+U+rVV10 single point with density of states (44 atoms, 4×4×4 k-mesh, 392-point k-mesh for the density of states, spin-polarised): 90 s on 16 vCPUs (AMD EPYC)."]}}